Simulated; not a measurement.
{"formula": "Y8GeSi3Te4", "space_group": "R-3m", "property": "Bader charges", "method": {"name": "r²SCAN+rVV10, with Bader's analysis of the density", "program": "our DFT code", "known_error": "In our tests on over 100 crystals, our DFT code's and VASP's mean charges of an element differed by 0.01 e in the median, and by about 0.3 e at most, in perchlorates, where our DFT code's match a calculation with all the electrons."}, "notes": ["A Bader charge is not an oxidation state: in a salt it's usually smaller, and in an alloy it also counts how the atoms share the space.", "Our own script averages the atoms' charges, and gives any maximum of the density on a bond between two like atoms of a non-metal or metalloid to those atoms.", "Electrons between the atoms, as in an electride, count as an atom's unless the density has a maximum there.", "The values leave out spin–orbit coupling."], "values": {"mean_charges_e": {"Y": 1.73, "Ge": -2.07, "Si": -2.09, "Te": -1.38}, "mean_basin_volumes_Å3": {"Y": 16.5, "Ge": 35.5, "Si": 35.5, "Te": 40.6}}, "structure": {"cell": {"a": 8.439, "c": 21.252}, "sites": [["Y", "6c", 0, 0, 0.2604], ["Y", "18h", 0.1664, 0.8336, 0.5937], ["Ge", "3a", 0, 0, 0], ["Si", "9e", 0.5, 0, 0], ["Te", "3b", 0, 0, 0.5], ["Te", "9d", 0.5, 0, 0.5]], "relaxed_in": "r²SCAN+rVV10", "starting_structure": "a calculated one from the Alexandria database"}, "ground_state": {"method": "r²SCAN+rVV10", "program": "our DFT code", "energy_above_hull_meV_per_atom": 13, "magnetic_order": "none"}, "run_times": {"this_property": ["Our DFT code, r²SCAN+rVV10 single point with Bader charges (16 atoms, 8×8×8 k-mesh): 25 s on 16 vCPUs (AMD EPYC)."]}}